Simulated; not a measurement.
{"property": "migration barrier of a dopant or an impurity", "host": "ZrO2", "host_structure": "monoclinic", "guest": "K", "defect": "interstitial K", "charge": 1, "unpaired_electrons": 0, "choice_of_charge": "Only this charge was tried. It needn't be the stable one at a given Fermi level.", "definition": "The highest point of the lowest path that was found on which the guest can travel without end in at least one direction, counted from the defect's lowest form (a form is a relaxed local minimum), at a fixed charge and spin. As for diffusion in equilibrium, the path needn't pass through that form, though a guest that starts there has to get out of it first. The guest may take a host atom's site while that atom stays beside it (within 3.3 Å for the lowest form, unless the path has a lower one, and about 4.7 Å on the way, or 0.3 Å more in the larger cell). It leaves out the energy to form the defect, and any trapping at others.", "method": "Plane-wave PAW DFT in our DFT code, on the host's r²SCAN lattice, with the supercell fixed and all atoms free. Forms were relaxed from many starts and joined by climbing-image elastic bands, in r²SCAN at 420 eV, in 96 sites with one mean-value k-point. The search then went on from its low forms and hops in 240 sites with the Γ point. In all it took 138 relaxations and 90 bands in r²SCAN. r²SCAN's barrier is from single points on the deciding structures, at 520 eV with one mean-value k-point. HSE06's adds to each of those the change from r²SCAN to HSE06 in the 96-site cell, where both relaxed the forms and the bands. HSE06 had no search of its own. The barrier has no spin polarisation. Single points at 420 eV, with the searches' k-points, then tested the lowest form and the highest saddle against r²SCAN's triplet and, if that lay under 2.5 eV above, against a start with opposite spins. Warnings about magnetism can come from those. A charged cell has a uniform background, and no correction, which would nearly cancel in a barrier. There is no zero-point, thermal, spin–orbit or added dispersion term.", "known_errors": "Against measured barriers of interstitials, r²SCAN missed 13 in covalent semiconductors, mostly silicon, by 0.11 eV on average (at worst 0.75 too low); 5 of H, Li and He in TiO₂, SnO₂ and In₂O₃ by 0.42 eV on average (at worst 1.15 too low); and 10 loosely measured ones, most in nitrides, by 0.43 eV on average (at worst 1.15 too low). HSE06 did about as well. None was of a halogen or in HfO₂, ZrO₂ or Al₂O₃, and a measured barrier can include trapping or be along a harder direction. The search can miss a lower form or path. A second one, with other random starts and twice the effort, moved 3 of 97 barriers by over 0.1 eV. VASP, on the same structures, came within 0.02 eV of 18 r²SCAN barriers of closed-shell defects in hosts with a gap, on average, and 0.11 at worst.", "migration_barrier_eV": {"r2SCAN": 2.07, "HSE06": 2.04}, "r2SCAN_barrier_is_for_travel": "along [0 1 0]", "directions": {"about": "These are r²SCAN's as relaxed, and those by extent count from form A. Directions and planes are in the conventional cell, and stand for their equivalents, which together may span more dimensions than one path does. All but the lowest had a lighter search, and so are upper bounds.", "r2SCAN_barriers_by_extent_of_travel_eV": {"along [0 1 0]": 2.06, "within the (-1 0 2) plane": 2.17, "in all three dimensions": 2.47}}, "path": {"about": "Structures and energies here are r²SCAN's as relaxed, before the final single points, and energies count from form A. A letter stands for all of a form's copies by symmetry, and a hop may be taken either way. Up to five of the lowest forms are listed, with those on the path. Other atoms than those named may lie well off their sites.", "forms": {"A": {"r2SCAN_energy_eV": 0.0, "is": "K between the sites. Nearest to the guest are 5 O at 2.24 to 2.41 Å, 1 Zr at 2.54 Å, 2 O at 2.68 to 2.69 Å and 1 Zr at 2.75 Å."}, "B": {"r2SCAN_energy_eV": 0.72, "is": "K 0.6 Å from a site of Zr, with a displaced Zr atom 2.5 Å from it. Nearest to the guest are 3 O at 2.25 to 2.31 Å, 1 Zr at 2.46 Å and 4 O at 2.52 to 2.63 Å."}, "C": {"r2SCAN_energy_eV": 1.26, "is": "K between the sites. Nearest to the guest are 1 O at 2.15 Å, 5 O at 2.39 to 2.59 Å and 1 Zr at 2.50 Å."}, "D": {"r2SCAN_energy_eV": 1.81, "is": "K between the sites. Nearest to the guest are 6 O at 2.26 to 2.55 Å and 1 Zr at 2.57 Å."}, "E": {"r2SCAN_energy_eV": 1.96, "is": "K between the sites. Nearest to the guest are 7 O at 2.23 to 2.74 Å and 2 Zr at 2.70 to 2.76 Å."}}, "hops": [{"hop": 1, "between": ["A", "D"], "largest_moves": "Zr by 1.5 Å", "r2SCAN_energies_along_it_eV": [0.0, 0.31, 1.25, 2.04, 1.81]}, {"hop": 2, "between": ["D", "B"], "largest_moves": "K by 2.5 Å", "r2SCAN_energies_along_it_eV": [1.81, 1.92, 2.06, 1.76, 1.16, 0.87, 0.72], "is_the_highest": true}, {"hop": 3, "between": ["B", "C"], "largest_moves": "K by 2.3 Å", "r2SCAN_energies_along_it_eV": [0.72, 0.91, 1.51, 1.83, 1.49, 1.26]}, {"hop": 4, "between": ["C", "A"], "largest_moves": "Zr by 1.6 Å and K by 0.6 Å", "r2SCAN_energies_along_it_eV": [1.26, 1.44, 1.31, 0.95, 0.22, 0.0]}], "a_sequence_of_hops_that_repeats": [1, 2, 3, 4], "at_the_highest_saddle": "Nearest to the guest are 6 O at 2.21 to 2.61 Å and 2 Zr at 2.70 Å."}, "r2SCAN_as_relaxed_by_sites_in_the_supercell_eV": {"96": 2.12, "240": 2.06, "96, for the larger cell's form and saddle": 2.07}, "structures": {"about": "The cells are the host's r²SCAN ones. The atoms are those within 4.5 Å of the guest, in Å from it, as r²SCAN relaxed them. The saddle needn't lie beside the lowest form.", "space_group": "P2_1/c (14)", "conventional_cell_ang": [[5.154, 0.0, 0.0], [0.0, 5.226, 0.0], [-0.872, 0.0, 5.259]], "supercell_ang": [[-3.41, 10.451, -10.518], [3.41, 10.451, 10.518], [14.59, 0.0, 5.259]], "lowest_form": ["K 0.00 0.00 0.00", "O 0.69 1.32 -1.67", "O 1.22 -1.80 -0.58", "O -1.92 -1.15 0.59", "O -0.03 2.00 1.30", "O 0.55 -0.76 2.22", "Zr -1.31 0.40 2.14", "O -1.30 -1.16 -2.04", "O -2.27 1.41 0.30", "Zr 2.42 -0.06 -1.30", "Zr -0.72 2.67 -0.74", "Zr -0.68 -2.80 -0.76", "O 2.85 1.40 0.23", "Zr -3.00 -0.08 -1.11", "Zr 1.81 -2.28 1.46", "O -1.81 1.51 -2.34", "Zr -0.24 0.44 -3.38", "O 1.50 -0.71 -3.09", "O 0.05 -3.33 1.17", "O 3.39 -1.11 0.46", "Zr 1.75 3.00 1.50", "O 0.99 3.71 -0.39", "O 2.42 1.48 2.88", "O -0.43 1.01 3.90", "O -2.28 -1.17 3.21", "Zr 1.35 -0.09 4.10", "O -2.80 1.53 2.97", "Zr -3.43 -2.26 1.51", "O 3.39 1.48 -2.42", "O 2.92 -1.20 3.09", "Zr 4.01 0.37 1.89", "O -2.28 -3.83 0.26", "O -4.17 -1.60 -0.44"], "highest_saddle": ["K 0.00 0.00 0.00", "O -2.06 0.35 0.72", "O 1.95 -0.86 -0.80", "O 0.98 0.37 2.12", "O -0.98 -0.10 -2.24", "O 0.51 -2.19 1.24", "O 0.89 1.97 -1.47", "Zr -0.88 1.57 2.01", "Zr 0.59 -1.49 -2.18", "Zr 2.25 -1.29 1.45", "Zr -2.71 1.02 -1.19", "O 0.40 2.94 1.14", "Zr 2.77 1.04 -1.27", "O -1.91 2.64 0.14", "O -2.02 -2.74 0.27", "O 1.73 0.15 -3.10", "Zr -3.08 -1.24 1.42", "O -1.87 -0.10 3.16", "Zr -0.32 3.60 -0.81", "O 0.88 -3.33 -1.52", "Zr 0.06 1.48 -3.46", "O -1.45 2.56 -2.46", "O 3.83 -0.02 0.41", "O -3.83 -0.58 -0.60", "O -1.30 -2.66 -2.60", "O 3.27 2.49 0.17", "Zr -0.72 -3.68 1.76", "O 3.31 -2.83 0.22", "O -0.05 2.10 3.84", "Zr 1.72 0.96 4.02"]}, "warnings_in_any_run_including_those_set_aside": {"cutoff_below_recommended": "The cutoff of 420 eV is below the recommended 500 eV.", "changed_orbitals": "An atom's p, d or f electrons moved to other orbitals or atoms between two SCF runs.", "neb_end_point": "The first end point has a residual force of 0.155 eV/Å, so the barrier from this end point is underestimated.", "barrier_in_doubt": "The path is highest at an end point, so it has no barrier, to the accuracy of force_tolerance.", "lost_moment": "An atom or the cell lost its initial magnetic moment."}, "run_times": ["a first look at one charge, with several r²SCAN relaxations side by side, in our DFT code (97 atoms): 139 s on 16 vCPUs (AMD EPYC).", "a stretch of the search, which is many r²SCAN relaxations and elastic bands, in our DFT code, 3 runs (97 to 241 atoms): 411 to 6,251 s each on 16 vCPUs (AMD EPYC).", "r²SCAN single point, in our DFT code, 2 runs (97 atoms): 22 to 27 s each on 16 vCPUs (AMD EPYC).", "r²SCAN single point, at the higher cutoff and on the finer mesh, in our DFT code, 5 runs (241 atoms): 71 to 83 s each on 16 vCPUs (AMD EPYC).", "relaxations in r²SCAN and then in HSE06, in our DFT code (97 atoms): 94 s on 16 vCPUs (AMD EPYC).", "elastic bands in r²SCAN and then in HSE06, with their ends' relaxations, in our DFT code, 4 runs (97 atoms): 279 to 565 s each on 16 vCPUs (AMD EPYC).", "HSE06 single point, in our DFT code (97 atoms): 61 s on 16 vCPUs (AMD EPYC).", "r²SCAN single points that test a closed shell against spin-polarised states, in our DFT code, 3 runs (97 to 241 atoms): 57 to 203 s each on 16 vCPUs (AMD EPYC)."]}